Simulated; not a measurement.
{"formula": "C", "space_group": "P6_3/mmc", "property": "plasma frequency and Fermi velocity", "method": {"name": "r²SCAN+rVV10", "program": "The DFT code and BoltzTraP2 26.3.1", "known_error": "In our tests on 28 metals, its plasma frequencies missed the measured ones by 13% in the median and were mostly too high, most of all in the magnets Fe and FeSn, at 1.7 and 2.6 times the measured."}, "caution": "Some of these results are doubtful; see the notes after them.", "structure": {"cell": {"a": 2.455, "c": 6.679}, "sites": [["C", "2b", 0, 0, 0.25], ["C", "2c", "1/3", "2/3", 0.25]], "relaxed_in": "r²SCAN+rVV10", "starting_structure": "a measured one from the Crystallography Open Database"}, "values": {"plasma_frequency_eV": null, "rms_fermi_velocity_1e5_m_per_s": null, "resistivity_times_mean_free_path_1e-16_ohm_m2": null}, "ground_state": {"method": "r²SCAN+rVV10", "program": "dft", "energy_above_hull_meV_per_atom": 0, "magnetic_order": "none"}, "notes_on_the_results": {"notes": ["BoltzTraP2 interpolated the bands from 2871 irreducible k-points. The sums over the Fermi surface are at 300 K, without spin–orbit coupling. The plasma frequency is Drude's, unscreened. All electrons are taken to have one mean free path λ, which isn't calculated. Correlations that make electrons heavier are left out. The figures below failed a check, so they are only a guide, and aren't given as values.", "The plasma frequency is 0.41 eV in the ab plane and 0.06 along c, with a root mean square of 0.34. The root-mean-square velocity is 3.25 × 10⁵ m/s.", "The resistivity times λ is 1100 × 10⁻¹⁶ Ω m² in the ab plane and 43000 along c, with a harmonic mean of 1600. A product of over 999 isn't given as a value, since it is only rough, and the k-mesh's noise can make it far too low.", "With under 0.02 states per eV and atom at the Fermi level the sums are unsure, since the k-meshes may miss or misjudge such small pockets of carriers.", "These figures aren't settled: between the two densest k-meshes that were used, the lowest, the middle and the highest plasma frequency differ by 0.06, 0.48 and 0.48 eV, and their root mean square by 116%.", "A plasma frequency under 0.2 eV may be mostly the k-mesh's noise.", "These figures fail our check of the slopes at some points, where the interpolated ones are about 37% too shallow.", "The remaining notes are on the crystal's structure and ground state.", "The ground state's bands, in r²SCAN+rVV10, touch or overlap only slightly, and that functional can close a real gap."]}, "run_times": {"this_property": ["r²SCAN+rVV10 single point with band energies, 5 runs (4 atoms, 1,536 k-points): from 2 s (bands at 160 k-points) to 4 s (bands at 320 k-points) on 4 vCPUs (AMD EPYC), summing to 16 s.", "r²SCAN+rVV10 single point with band energies, 2 runs (4 atoms, 1,536 k-points): 2 s (bands at 1,064 k-points) and 10 s (bands at 2,871 k-points) on 16 vCPUs.", "BoltzTraP2, band interpolation and Boltzmann transport, 4 runs (4 atoms): from 5 s (2 bands, 160 irreducible k-points) to 62 s (4 bands, 2,871 irreducible k-points) on 4 vCPUs (Intel Xeon), summing to 92 s.", "Together these used 10 vCPU-minutes."]}}